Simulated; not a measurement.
{"formula": "Bi12TiO20", "space_group": "I23", "property": "electric field gradients and quadrupole couplings", "method": {"name": "r²SCAN", "program": "dft", "known_error": "In our tests on 74 crystals, 83 quadrupole couplings of various elements lay typically 10% from the measured ones, and within 25% four times in five, though small ones can be far off."}, "notes": ["The gradients are for atoms at rest. Vzz is the tensor's principal value of largest size. A coupling is the size of eQVzz/h, for the isotope's tabulated quadrupole moment Q (Stone, IAEA, INDC(NDS)-0833, 2021, and for Bi arXiv:2503.19488). A site's number counts its element's sites in the structure's order. The gradients are calculated with harder PAW data than usual, which can change the gradients at elements other than Bi by about a tenth.", "Spin–orbit coupling is left out, which can move the gradients at and beside Bi. In our tests it moved some heavy elements' by next to nothing, and Bi's in Bi₂Se₃ by over half.", "The remaining notes are on the crystal's structure and ground state.", "With spin–orbit coupling a gap in r²SCAN is usually too narrow, so it needn't be nearer the real one than the gap without."], "caution": "The crystal's structure or ground state is in some doubt; see the notes after the results.", "values": {"sites": {"Bi": {"Vzz_1e21_V_per_m2": -63.0, "asymmetry": 0.17, "Vzz_axis": "at 21° to its shortest bond (to O)", "isotope": "209Bi", "quadrupole_coupling_size_MHz": 643, "highest_NQR_line_MHz": 107}, "Ti": {"Vzz_1e21_V_per_m2": 0.0}, "O1": {"Vzz_1e21_V_per_m2": -6.43, "asymmetry": 0.0, "isotope": "17O", "quadrupole_coupling_size_MHz": 3.98, "highest_NQR_line_MHz": 1.19}, "O2": {"Vzz_1e21_V_per_m2": -1.05, "asymmetry": 0.0, "isotope": "17O", "quadrupole_coupling_size_MHz": 0.647, "highest_NQR_line_MHz": 0.194}, "O3": {"Vzz_1e21_V_per_m2": 6.16, "asymmetry": 0.76, "isotope": "17O", "quadrupole_coupling_size_MHz": 3.82, "highest_NQR_line_MHz": 1.05}}}, "structure": {"cell": {"a": 10.217}, "sites": [["Bi", "24f", 0.0159, 0.1769, 0.3189], ["Ti", "2a", 0, 0, 0], ["O", "8c", 0.1932, 0.1932, 0.1932], ["O", "8c", 0.3967, 0.3967, 0.3967], ["O", "24f", 0.0125, 0.3667, 0.7478]], "relaxed_in": "r²SCAN", "starting_structure": "a calculated one from the Materials Project"}, "ground_state": {"method": "r²SCAN", "program": "dft", "energy_above_hull_meV_per_atom": 0, "magnetic_order": "none"}, "notes_on_the_results": {"notes": ["By Löwdin's projections, Bi's p orbital along the axis of Vzz holds 0.68 electrons, and the two across it 0.53 each on average. These counts move charge from anions to cations, so they compare only between sites with like neighbours, and to about 0.03 electron. So small an imbalance says little about the gradient.", "The remaining notes are on the crystal's structure and ground state.", "The ground state's band edges weren't searched for again with spin–orbit coupling, so its gap with that may be too wide.", "Without spin–orbit coupling, a wide gap in r²SCAN of an oxide of Bi is typically within about 10% of the measured edge of absorption."]}, "run_times": {"this_property": ["r²SCAN single point with electric field gradients (33 atoms, 5×5×5 k-mesh, 800 eV cutoff): 36 s on 16 vCPUs (AMD EPYC).", "r²SCAN single point (33 atoms, 5×5×5 k-mesh): 11 s on 16 vCPUs (AMD EPYC).", "Together these used 13 vCPU-minutes."]}}